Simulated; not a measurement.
{"formula": "Pb4Ga4GeS12", "space_group": "P-42_1c", "property": "relaxed structure and ground state", "method": {"name": "rVV10", "program": "VASP 6.6.1", "in_general": "The crystal is relaxed with density functional theory in VASP, a plane-wave PAW code, using rVV10, a nonlocal van der Waals functional, with spin. DFT starts from a learned potential's guess (PET-MAD or PET-OMat) where that lies near the starting structure, and from the starting structure too where the guess goes far. A few collinear magnetic orders are tried wherever a moment survives, and the relaxation keeps the starting symmetry unless such an order lowers it. All this is at 0 K, for perfectly ordered crystals, without zero-point energy, spin–orbit coupling or a Hubbard U. VASP gives the energies, forces and stresses, and our own optimiser moves the atoms and the cell, with the stress corrected for the finite cutoff.", "caveats": ["Spin–orbit coupling, which is left out, may narrow this gap. In our tests on 186 insulators with lead, pooled over methods from PBE and r²SCAN to hybrids and G₀W₀, it took 0.3 eV off the gap in the median, and up to 1.4."]}, "structure": {"cell": {"a": 12.882, "c": 6.141}, "sites": [["Pb", "8e", 0.0115, 0.317, 0.4198], ["Ga", "8e", 0.1484, 0.7658, 0.9544], ["Ge", "2a", 0, 0, 0], ["S", "8e", 0.0177, 0.6417, 0.9542], ["S", "8e", 0.0914, 0.0962, 0.2419], ["S", "8e", 0.1887, 0.7975, 0.3157]], "relaxed_in": "rVV10", "starting_structure": "a measured one from the Crystallography Open Database", "before_relaxation": {"space_group": "P-42_1c", "cell": {"a": 12.673, "c": 6.128}, "sites": [["Pb", "8e", 0.0106, 0.3139, 0.4118], ["Ga", "8e", 0.1482, 0.7645, 0.9509], ["Ge", "2a", 0, 0, 0], ["S", "8e", 0.0176, 0.6401, 0.9641], ["S", "8e", 0.0933, 0.0957, 0.2388], ["S", "8e", 0.1912, 0.797, 0.3044]]}}, "values": {"volume_Å3_per_atom": 24.26, "density_g_per_cm3": 5.1, "formation_energy_eV_per_atom": -0.637, "band_gap_eV": 2.06, "least_direct_gap_eV": 2.16, "magnetic_order": "none"}, "measured": ["Measured at an unlisted temperature: a = 12.673 Å and c = 6.128 Å (Chen et al., Inorganic Chemistry, 2013; COD 4335589). The relaxed volume is 3.5% larger. In the measured cell, the relaxed fractional coordinates put every atom within 0.08 Å of its measured place."], "notes_on_the_results": {"notes": ["Relaxed Pb₄Ga₄GeS₁₂: space group P-42_1c, 42 atoms in the primitive cell, 24.26 Å³ per atom, 5.10 g/cm³", "Neighbours: Pb has 7 S at 2.91 to 3.38 Å [1 more S at 3.83 Å]. Ga has 4 S (1 at 2.30, 1 at 2.31 and 2 at 2.32 Å) [GaS₄ tetrahedron, angles 104 to 115°]. Ge has 4 S at 2.26 Å [GeS₄ tetrahedron, angles 98 to 115°]. S1 has 1 Ga at 2.32 Å and 4 Pb at 2.91 to 3.35 Å. S2 has 1 Ge at 2.26 Å, 1 Ga at 2.30 Å (Ge–S–Ga 103°) and 1 Pb at 3.22 Å. S3 has 2 Ga at 2.31 and 2.32 Å (108° apart) and 2 Pb at 3.04 and 3.38 Å. The shortest Ga–Ge distance is 3.58 Å, Pb–Ga 3.61 Å and Ga–Ga 3.74 Å.", "Formation energy: −0.637 eV per atom, from fcc Pb (space group Fm-3m), α-Ga (space group Cmce), Ge (space group Fd-3m) and orthorhombic S₈ (space group Fddd).", "Magnetism: no moments survive from a start with parallel spins.", "Band gap (rVV10): 2.06 eV, indirect, from M to A. The least direct gap is 2.16 eV, at A. Spin–orbit coupling, which is left out, may narrow this gap. In our tests on 186 insulators with lead, pooled over methods from PBE and r²SCAN to hybrids and G₀W₀, it took 0.3 eV off the gap in the median, and up to 1.4."]}, "run_times": {"this_calculation": ["The learned potential PET-MAD, first guess at the structure, which DFT may not use (42 atoms): 26 s on 4 vCPUs (AMD EPYC).", "VASP, rVV10 single point, 2 runs (42 atoms): 3.2 min (4 k-points, spin-polarised, light settings) and 9.6 min (24 k-points) on 32 vCPUs.", "The learned potential PET-OMat, finite-difference Hessian to precondition DFT's relaxation (42 atoms): 11 s on 4 vCPUs (Intel Xeon).", "VASP, rVV10 relaxation (42 atoms, 4 k-points, 4 steps): 11 min on 32 vCPUs (AMD EPYC).", "VASP, rVV10 single point with band energies (42 atoms, 12 k-points, bands at 59 k-points): 26 min on 32 vCPUs (Intel Xeon).", "Together these used 26 vCPU-hours."]}}